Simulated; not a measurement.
{"material": "amorphous In₆₆Sn₂₃Hf₁₁ oxide", "family": "amorphous oxide semiconductors", "design": {"base": "In", "second": "Sn", "second_percent": 23, "third": "Hf", "third_percent": 11, "fourth": null, "fourth_percent": 0}, "nominal_atomic_percent": {"Hf": 4.12, "In": 24.72, "O": 62.55, "Sn": 8.61}, "method": "The learned potential PET-MAD-S 1.6 cooled 6 melts of about 97 atoms (starting temperature 3500 to 3900 K) at 78 to 86 K/ps, with its pressure corrected to DFT's, to 45% of their starting temperature, and then to 300 K in a few ps. r²SCAN+rVV10 then relaxed each glass's atoms and volume at 0 K. Springs kept the hot anions from pairing. So fast a quench leaves more disorder than a real glass has, and the composition may really crystallise or unmix. VASP then calculated the cells in r²SCAN+rVV10 at one k-point, without spin. A cell counts as relaxed if no force is over 0.15 eV/Å. A learned potential proposes how the ions follow a strain or a field, and directions in which it slides are pinned. That can leave one cell's modulus a fifth too high. The moduli are Voigt's averages, an upper bound. Neighbours are counted within 1.32 times the cation's usual distance to its three nearest anions, and their means are over the cations. The mean bond length averages each kind of bond's median. The formation energy is from the elements' crystals and molecules, whose runs had their own cutoff and k-meshes, with no correction. The electrons' responses are plain r²SCAN's. ε∞ is from our DFT code, by perturbation theory on a 3×3×3 mesh, with the cells as VASP had relaxed them. The ions' part of κ is VASP's, with Born charges from a finite field at one k-point. The spectrum is VASP's, of independent electrons on a 3×3×3 mesh, with the empty bands raised by HSE06's shift. Tauc's line is fitted where α is 30,000 to 200,000 per cm, and no gap is given where it ends well below the cells' lowest transitions. The index is at 633 nm, from our DFT code's ε∞, with that spectrum's dispersion.", "check_against_measurements": {"summary": "Against measurements on dense films and bulk glasses of oxides and oxynitrides, this method's mean error, and its root-mean-square error in a change, were: density 1% low and 5% (45 cases); Young's modulus 18% low and 21% (29 cases); index 1% high and 3% (34 cases); dielectric constant κ 3% low and 37% (76 cases); Tauc gap 13% low and 23% (31 cases, and 1 with no value). Over amorphous materials of all sorts, they were 1% high and 2% for 50 bond lengths, and 1% high and 13% for 53 coordination numbers. No formation energy or thermal conductivity was compared. Those cases had ε∞ from VASP's finite field at one k-point, so the index and κ with our DFT code's ε∞ haven't been compared with measurements.", "properties": {"density": {"bar": "met", "least_change_taken_as_resolved": "12%"}, "Young's modulus": {"bar": "missed, with an error in a change of 21% (23% among films), against a bar of 11% and 64% for predicting no change", "least_change_taken_as_resolved": "26%"}, "refractive index": {"bar": "missed, with an error in a change of 4.1% among films, against a bar of 3.5% and 19% for predicting no change", "least_change_taken_as_resolved": "7%"}, "dielectric constant κ": {"bar": "missed, with an error in a change of 37% (45% among films), against a bar of 15% and 90% for predicting no change", "least_change_taken_as_resolved": "57%"}, "mean bond length": {"bar": "missed, with an error in a change of 2.7% among films, against a bar of 2% and 22% for predicting no change", "least_change_taken_as_resolved": "4%"}, "mean coordination number": {"bar": "missed, with an error in a change of 13% (15% among films), against a bar of 10% and 69% for predicting no change", "least_change_taken_as_resolved": "17%"}}}, "density_g_per_cm3": {"mean": 7.103, "standard_error": 0.037, "cells": 6}, "youngs_modulus_gpa": {"mean": 114.512, "standard_error": 4.544, "cells": 6}, "refractive_index": {"mean": 2.149, "standard_error": 0.006, "cells": 4}, "static_dielectric_constant": {"mean": 16.193, "standard_error": 0.806, "cells": 4}, "mean_coordination": {"mean": 5.794, "standard_error": 0.021, "cells": 6}, "mean_bond_length_angstrom": {"mean": 2.131, "standard_error": 0.003, "cells": 6}, "formation_energy_ev_per_atom": {"mean": -2.006, "standard_error": 0.004, "cells": 6}, "reuss_lower_bound_on_youngs_modulus_gpa": 101.617, "neighbours": {"Hf": {"O": {"number": 6.375, "median_distance_angstrom": 2.123}}, "In": {"O": {"number": 5.708, "median_distance_angstrom": 2.16}}, "O": {"Hf": {"number": 0.42, "median_distance_angstrom": 2.123}, "In": {"number": 2.258, "median_distance_angstrom": 2.16}, "Sn": {"number": 0.791, "median_distance_angstrom": 2.054}}, "Sn": {"O": {"number": 5.76, "median_distance_angstrom": 2.054}}}, "notes_on_the_results": {"remarks": ["HSE06's highest filled and lowest empty levels at Γ, which may be a defect's, lie 2.35, 2.34, 2.32, 2.63 eV apart in the cells. It puts the six levels on each side of the gap 1.08 eV further apart, on average, than r²SCAN does.", "No Tauc gap is given, since the fitted line ends below the cells' lowest transitions.", "The cells' own indices are 2.132, 2.162, 2.155, 2.148, and those cells' mean density is 7.105 g/cm³."]}, "run_times": ["r²SCAN response to a field in our DFT code, 4 runs (96 to 99 atoms): 31 to 35 s each on one H100."]}